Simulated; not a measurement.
{"formula": "Sr6Mg23", "space_group": "Fm-3m", "property": "surface energy and work function", "of": {"face": "(1 1 0)", "termination": "2 Sr, with half a plane of Mg at 0.48 Å and 2 Mg at 1.50 Å beneath it as cut"}, "method": {"name": "r²SCAN on a slab", "program": "dft", "known_error": "In our r²SCAN tests, work functions were 0.2 eV too low on average and up to 0.7 (37 faces of 16 crystals), and five elements' mean surface energies within 21% of measurement; compounds' are untested."}, "notes": ["The surface stress is rough: in our test on one face of a metal, it went from 0.8 to 1.9 N/m with the mesh and the thickness.", "The cut isn't flat, but goes round some atoms.", "The cut breaks 20.4 Mg–Mg (3.05 to 3.25 Å), 15.3 Sr–Mg (3.72 to 3.78 Å) and 7.7 Sr–Sr (4.37 Å) bonds per nm², for the two new faces together.", "The slab is bare and stoichiometric. A learned potential (PET-OMat) chose its cut and starting positions, from which r²SCAN relaxed it. A reconstruction may have been missed, and no other thickness was tried."], "caution": "The crystal's structure or ground state is in some doubt; see the notes after the results.", "structure": {"cell": {"a": 14.894}, "sites": [["Sr", "24e", 0.2925, 0, 0], ["Mg", "4a", 0, 0, 0], ["Mg", "24d", 0, 0.25, 0.25], ["Mg", "32f", 0.1223, 0.1223, 0.1223], ["Mg", "32f", 0.3248, 0.3248, 0.3248]], "relaxed_in": "r²SCAN", "starting_structure": "a measured one from the Crystallography Open Database", "slab": {"atoms": 58, "thickness_A": 10.5, "surface_cell": {"a": 10.53, "b": 14.89, "gamma": 90.0}}}, "values": {"surface_energy_J_per_m2": 0.79, "work_function_eV": 3.07, "tensile_surface_stress_averaged_over_directions_N_per_m": 0.3, "outer_atoms_move_out_from_slab_middle_A": {"Sr": -0.04}}, "ground_state": {"method": "r²SCAN", "program": "dft", "energy_above_hull_meV_per_atom": 0, "magnetic_order": "none"}, "notes_on_the_results": {"notes": ["Another cut of this face gives 0.69 J/m², as the mean of its two sides.", "The remaining notes are on the crystal's structure and ground state.", "The crystal's relaxation moved far from the starting structure."]}, "run_times": {"this_property": ["The learned potential PET-OMat, first guess at the structure, which DFT may not use (29 atoms): 7 s on 4 vCPUs (Intel Xeon).", "The learned potential PET-OMat, screening and relaxations of candidate slabs, 4 runs: from 37 s (at most 112 atoms, 1 face) to 2.1 min (at most 200 atoms, 4 faces) on 16 vCPUs (AMD EPYC), summing to 5.1 min.", "r²SCAN relaxation in a fixed cell, 2 runs (58 atoms, 16 k-points, cell with vacuum): 5 s (5 steps) and 6 s (4 steps) on one H100 GPU.", "r²SCAN relaxation in a fixed cell, 5 runs (58 atoms, cell with vacuum): from 26 s (16 k-points, 4 steps) to 89 s (12 k-points, 4 steps) on 16 vCPUs, summing to 6.0 min.", "r²SCAN single point, 6 runs: from 2.0 min (58 atoms, 36 k-points, cell with vacuum) to 5.1 min (29 atoms, 312 k-points) on 4 vCPUs, summing to 23 min.", "r²SCAN single point, 4 runs (58 atoms, cell with vacuum): from 74 s (36 k-points) to 99 s (24 k-points) on 16 vCPUs (AMD EPYC), summing to 5.5 min.", "Together these used 6.0 vCPU-hours and 11 s of an H100.", "These runs were for 7 cuts of its faces together."]}}